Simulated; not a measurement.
{"formula": "Sc3AlN2", "space_group": "P6_3/mmc", "property": "plasma frequency and Fermi velocity", "method": {"name": "r²SCAN", "program": "The DFT code and BoltzTraP2 26.3.1", "known_error": "In our tests on 28 metals, its plasma frequencies missed the measured ones by 13% in the median and were mostly too high, most of all in the magnets Fe and FeSn, at 1.7 and 2.6 times the measured."}, "notes": ["BoltzTraP2 interpolated the bands from 4704 irreducible k-points. The sums over the Fermi surface are at 300 K, without spin–orbit coupling. The plasma frequency is Drude's, unscreened. All electrons are taken to have one mean free path λ, which isn't calculated. Correlations that make electrons heavier are left out."], "values": {"plasma_frequency_eV": 3.96, "rms_fermi_velocity_1e5_m_per_s": 4.94, "resistivity_times_mean_free_path_1e-16_ohm_m2": 16.3, "lowest_plasma_frequency_eV": 1.41, "highest_plasma_frequency_eV": 4.74, "resistivity_times_mean_free_path_along_best_axis_1e-16_ohm_m2": 11.6, "resistivity_times_mean_free_path_along_worst_axis_1e-16_ohm_m2": 93.0}, "structure": {"cell": {"a": 3.196, "c": 19.712}, "sites": [["Sc", "2a", 0, 0, 0], ["Sc", "4f", "1/3", "2/3", 0.1271], ["Al", "2b", 0, 0, 0.25], ["N", "4f", "1/3", "2/3", 0.5678]], "relaxed_in": "r²SCAN", "starting_structure": "a calculated one from the Open Quantum Materials Database"}, "ground_state": {"method": "r²SCAN", "program": "dft", "energy_above_hull_meV_per_atom": 59, "magnetic_order": "none"}, "notes_on_the_results": {"notes": ["The plasma frequency is 4.74 eV in the ab plane and 1.41 along c, with a root mean square of 3.96.", "The resistivity times λ is 11.6 × 10⁻¹⁶ Ω m² in the ab plane and 93.0 along c, with a harmonic mean of 16.3."]}, "run_times": {"this_property": ["r²SCAN single point with band energies (12 atoms, 288 k-points, bands at 54 k-points): 15 s on 4 vCPUs (AMD EPYC).", "r²SCAN single point with band energies, 12 runs (12 atoms, 288 k-points): from 8 s (bands at 144 k-points) to 30 s (bands at 1,568 k-points) on 16 vCPUs, summing to 3.4 min.", "BoltzTraP2, band interpolation and Boltzmann transport, 5 runs (12 atoms, 5 bands): from 4 s (54 irreducible k-points) to 27 s (1,800 irreducible k-points) on 4 vCPUs (AMD EPYC), summing to 49 s.", "BoltzTraP2, band interpolation and Boltzmann transport (12 atoms, 5 bands, 4,704 irreducible k-points): 2.4 min on 32 vCPUs (AMD EPYC).", "Together these used 2.3 vCPU-hours."]}}